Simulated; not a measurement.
{"formula": "C10H8Cl2N2O2", "space_group": "Cc", "property": "refractive index and optical absorption", "method": {"name": "r²SCAN+rVV10 by independent particles, moved to HSE06's gap, without excitons, local fields, phonons or spin–orbit coupling", "program": "dft", "known_error": "In our tests on three crystals of molecules or rare-gas atoms the refractive index was 6 to 9% too high, partly because their relaxed cells are denser than the measured ones."}, "notes": ["Local fields, which are strong in a molecule or a molecular ion, would lower the index most along its bonds, and can halve the birefringence, though they hardly changed a carbonate's.", "The onsets rest on HSE06's gap, which is too narrow in such crystals, and leave out excitons, which lower a real edge and so take back much of that error, or reverse it. In our two tests, that gap lay 0.3 and 0.4 eV above the measured edge of absorption.", "Coordinates of k are in the reciprocal axes of the conventional cell.", "The remaining notes are on the crystal's structure and ground state.", "In a crystal of molecules, the gap in r²SCAN+rVV10 was typically 35 to 45% narrower than by G₀W₀ in our tests."], "values": {"refractive_index_at_long_wavelengths": 1.77, "electronic_permittivity": 3.12, "refractive_index_at_589_nm": 1.8, "refractive_index_at_589_nm_by_polarisation": {"at 47° from a": 1.71, "along b": 1.83, "at 34° from c": 1.86}, "birefringence_at_long_wavelengths": 0.138, "birefringence_at_589_nm": 0.153, "abbe_number": 28, "onset_of_direct_absorption_at_1_per_μm_eV": 4.48, "onset_above_band_gap_eV": 0.1, "onset_of_direct_absorption_at_10_per_μm_eV": 4.65, "direct_absorption_at_589_nm_per_μm": 0, "efficiency_of_an_ideal_solar_cell_0.5_μm_thick_by_direct_absorption_percent": 0.0}, "structure": {"cell": {"a": 12.983, "b": 10.769, "c": 7.321, "beta": 103.54}, "sites": [["C", "4a", 0, 0.099, 0], ["C", "4a", 0.05, 0.1574, 0.8609], ["C", "4a", 0.092, 0.2494, 0.2313], ["C", "4a", 0.1021, 0.265, 0.8917], ["C", "4a", 0.1185, 0.3297, 0.0743], ["C", "4a", 0.2133, 0.2231, 0.301], ["C", "4a", 0.2361, 0.3376, 0.1908], ["C", "4a", 0.2529, 0.1052, 0.2388], ["C", "4a", 0.3209, 0.1039, 0.1276], ["C", "4a", 0.3605, 0.2177, 0.0551], ["H", "4a", 0.0356, 0.1123, 0.725], ["H", "4a", 0.0646, 0.305, 0.3346], ["H", "4a", 0.1314, 0.3103, 0.7816], ["H", "4a", 0.2266, 0.0196, 0.2919], ["H", "4a", 0.2462, 0.4211, 0.2775], ["H", "4a", 0.3528, 0.0177, 0.0883], ["H", "4a", 0.3555, 0.4054, 0.0603], ["H", "4a", 0.4789, 0.3846, 0.766], ["O", "4a", 0.4294, 0.2132, 0.9641], ["O", "4a", 0.4385, 0.4905, 0.4543], ["N", "4a", 0.0205, 0.1481, 0.1738], ["N", "4a", 0.3203, 0.3273, 0.0971], ["Cl", "4a", 0.0523, 0.4773, 0.0314], ["Cl", "4a", 0.2633, 0.2313, 0.5539]], "relaxed_in": "r²SCAN+rVV10", "starting_structure": "a measured one from the Crystallography Open Database"}, "ground_state": {"method": "r²SCAN+rVV10", "program": "dft", "energy_above_hull_meV_per_atom": 332, "magnetic_order": "none"}, "notes_on_the_results": {"notes": ["Every transition is moved up by 1.03 eV, which makes the least direct gap 4.40 eV, as in HSE06. The band gap in HSE06 is 4.38 eV, and without phonons nothing is absorbed between the two.", "The transition across r²SCAN+rVV10's least direct gap, at a point near k = (0, 0.24, 0), is forbidden or nearly so: its Kane energy 2|p|²/m is under 0.01 eV. No transition at that point up to 3.0 eV higher has a mean Kane energy of 1 eV.", "The polarisations' onsets lie close together: their spread, from where one reaches 1 per μm to where all do, is 0.05 eV.", "Up to 11 eV, the mean ε₂, smoothed by 0.1 eV, has peaks of 2.7 at 5.8 eV, 1.4 at 7.4 eV, 1.9 at 8.8 eV and 3.0 at 10.3 eV.", "The remaining notes are on the crystal's structure and ground state.", "Another structure of this formula, a measured one (COD 4508711) in space group Fdd2, made of separate C₅H₄ONCl molecules, lies 16 meV per atom below the crystal."]}, "run_times": {"this_property": ["HSE06 single point with band energies (48 atoms, 12 k-points, bands at 5 k-points): 61 s on 16 vCPUs (Intel Xeon).", "r²SCAN+rVV10 single point with independent-particle optics (48 atoms, 40 k-points, 20-point k-mesh for the optics, 203 bands, k·p interpolation between the k-points): 26 s on 16 vCPUs (AMD EPYC).", "r²SCAN+rVV10 single point with independent-particle optics (48 atoms, 40 k-points, 1 k-point for the optics, 68 empty bands): 23 s on 16 vCPUs (AMD EPYC).", "Together these used 29 vCPU-minutes."]}}